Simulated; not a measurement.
{"formula": "SnSe", "space_group": "Fm-3m", "property": "vacancy", "of": {"defect": "Se vacancy", "charge": 0}, "method": {"name": "r²SCAN+rVV10 supercell, relaxed in a fixed cell", "program": "dft", "known_error": "In 25 pure metals the vacancy's energy was 0.3 eV from the measured one on average and up to 1.1 eV off; no alloy or metallic compound was checked, and of magnetic compounds only two oxides, whose O vacancies were 0.3 and 0.9 eV too high."}, "notes": ["It is in a supercell of 64 atoms that repeats every 12.0 Å.", "In the compound the chemical potential of Se is at most its element's, and wherever it is lower, the vacancy costs less by as much.", "The values leave out spin–orbit coupling.", "The remaining notes are on the crystal's structure and ground state.", "A real form can lie above another if it is made at high pressure or temperature. DFT can also misrank two forms, as r²SCAN puts rutile above anatase, and hcp Co above bcc.", "The ground state's two gaps alone don't show whether spin–orbit coupling has inverted the bands."], "caution": "Some of these results are doubtful; see the notes after them.", "values": {"formation_energy_with_its_atom_put_in_its_element_eV": 2.15, "the_same_with_no_atom_moved_eV": 2.71, "element_as": "trigonal Se (space group P3_121)", "change_of_net_moment_muB": 0.0}, "structure": {"cell": {"a": 5.982}, "sites": [["Sn", "4a", 0, 0, 0], ["Se", "4b", 0.5, 0.5, 0.5]], "relaxed_in": "r²SCAN+rVV10", "starting_structure": "a calculated one from the Materials Project"}, "ground_state": {"method": "r²SCAN+rVV10", "program": "dft", "energy_above_hull_meV_per_atom": 40, "magnetic_order": "none"}, "notes_on_the_results": {"notes": ["The energy with no atom moved is rough, since it adds the gain by relaxing as found on the relaxation's coarser k-points.", "Relaxing moves the nearest atoms: 6 Sn by 0.02 to 0.45 Å inwards. The distances that shorten by 0.4 Å or more, to under 3.6 Å, are 3 Sn–Sn from 4.23 to 3.33 Å.", "The final run's finer k-points lowered the vacancy's energy by 0.15 eV, which is included. A learned potential (PET-OMat) gave DFT its first guess. It also pushed the atoms around this vacancy to look for other minima, and the lowest that it reached in that way led DFT to the form that counts. Such a search can miss a still lower one. Also relaxed: the same site from its first guess, 0.53 eV higher (its largest move is Sn's 0.08 Å). That comparison is only on the relaxation's coarser k-points.", "The remaining notes are on the crystal's structure and ground state.", "The crystal lies 40 meV per atom above another structure of this formula, one from the Materials Project in space group Pnma.", "The ground state's bands, in r²SCAN+rVV10, touch or overlap only slightly, and that functional can close a real gap."]}, "run_times": {"this_property": ["The learned potential PET-OMat, relaxations of a supercell with a vacancy (63 atoms, 1 defect position): 31 s on 16 vCPUs (AMD EPYC).", "r²SCAN+rVV10 relaxation in a fixed cell, 3 runs (2×2×2 k-mesh): from 45 s (63 atoms, 4 steps) to 82 s (63 atoms, 6 steps) on 16 vCPUs (AMD EPYC), summing to 3.2 min.", "r²SCAN+rVV10 single point, 7 runs: from 24 s (63 atoms, 2×2×2 k-mesh) to 81 s (63 atoms, 2×2×2 k-mesh, spin-polarised) on 16 vCPUs, summing to 6.6 min.", "r²SCAN+rVV10 single point, 2 runs (2 atoms): 5 s (1,024 k-points) and 5 s (256 k-points) on 4 vCPUs (AMD EPYC).", "Together these used 2.8 vCPU-hours.", "Its runs, timed or not, include those on the perfect crystal, but not any shared ones behind its element's energy."]}}